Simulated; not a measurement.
{"formula": "ZnVO(PO4)", "space_group": "C2/c", "property": "altermagnetism and spin splitting", "method": {"name": "r²SCAN+U (U = 1 eV on V)", "program": "dft", "known_error": "Its classing of a given order agreed with a second analysis for all 137 antiferromagnets in our tests, so it is as sure as the calculated order and structure."}, "notes": ["The remaining notes are on the crystal's structure and ground state.", "In our tests on oxides, the gap in r²SCAN with a U missed measured ones by 0.5 eV on average, and was about as often too wide as too narrow.", "r²SCAN+U can choose the wrong magnetic order, or give one to a crystal that really has none."], "structure": {"cell": {"a": 7.268, "b": 8.1, "c": 7.074, "beta": 118.06}, "sites": [["Zn", "4e", 0, 0.3139, 0.25], ["V", "4a", 0, 0, 0], ["P", "4e", 0, 0.6428, 0.25], ["O", "4e", 0, 0.0865, 0.25], ["O", "8f", 0.0209, 0.2521, 0.5819], ["O", "8f", 0.1831, 0.4841, 0.8541]], "relaxed_in": "r²SCAN+U (U = 1 eV on V)", "starting_structure": "a calculated one from the Materials Project"}, "values": {"is_altermagnet": false, "largest_spin_moment_within_a_sphere_μB": 1.51, "best_other_order_less_best_altermagnet_meV_per_magnetic_atom": -18}, "ground_state": {"method": "r²SCAN+U", "program": "dft", "energy_above_hull_meV_per_atom": 24, "magnetic_order": "antiferromagnetic"}, "notes_on_the_results": {"notes": ["In the calculated order, spins are parallel out to 3.54 Å, and opposed in all of the V–V pairs at 5.44 Å and in all at 5.48 Å. The real crystal's pattern can be another.", "It isn't an altermagnet, since a translation takes one spin's atoms to the other's, which makes the two spins' bands the same at every k-point. Of the orders that were searched, the best altermagnet lies 18 meV per V higher. That compares the best order of each sort on the structure and k-points of the search's rougher runs, and so leaves out what each gains by relaxing."]}}